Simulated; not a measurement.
{"formula": "Ag2CuAsSe4", "space_group": "I-4", "property": "band gap", "method": {"name": "HSE06, without phonons or spin–orbit coupling, but for the values that name the coupling", "program": "dft", "known_error": "In our tests on 80 compounds of Cu or Ag, HSE06 missed the measured gap by 0.35 eV on average, and was usually too narrow."}, "notes": ["The change that spin–orbit coupling makes to the gap is from HSE06 made self-consistent with it.", "The remaining notes are on the crystal's structure and ground state.", "r²SCAN+rVV10 puts Cu's and Ag's filled d levels too high, so such a compound's gap is typically 0.6 to 1.1 eV too narrow, and can close."], "values": {"band_gap_eV": 0.41, "gap_type": "direct", "valence_top_at": "Γ", "conduction_bottom_at": "Γ", "least_direct_gap_eV": 0.41, "band_gap_with_spin_orbit_eV": 0.35, "least_direct_gap_with_spin_orbit_eV": 0.35}, "structure": {"cell": {"a": 5.952, "c": 10.804}, "sites": [["Ag", "2a", 0, 0, 0], ["Ag", "2c", 0, 0.5, 0.25], ["Cu", "2b", 0, 0, 0.5], ["As", "2d", 0, 0.5, 0.75], ["Se", "8g", 0.2141, 0.2526, 0.6219]], "relaxed_in": "r²SCAN+rVV10", "starting_structure": "a calculated one from the Alexandria database"}, "ground_state": {"method": "r²SCAN+rVV10", "program": "dft", "energy_above_hull_meV_per_atom": 35, "band_gap_eV": 0.0, "magnetic_order": "none"}, "run_times": {"this_property": ["HSE06 single point with band energies, 2 runs (8 atoms, 75 k-points): 73 s (bands at 3 k-points) and 1.8 min (bands at 4 k-points) on 16 vCPUs (Intel Xeon).", "HSE06 single point (8 atoms, 75 k-points): 39 s on 16 vCPUs (AMD EPYC).", "r²SCAN+SOC single point with band energies (8 atoms, 75 k-points, with a search for the band edges over many further k-points): 1.9 min on 16 vCPUs (AMD EPYC).", "HSE06+SOC single point with band energies, 4 runs (8 atoms, 75 k-points): from 2.9 min (bands at 2 k-points) to 4.3 min (bands at 3 k-points) on 32 vCPUs, summing to 16 min.", "r²SCAN single point, 2 runs (8 atoms): 7 s (4×4×4 k-mesh) and 14 s (200 k-points) on 4 vCPUs (AMD EPYC).", "r²SCAN single point with band energies, 4 runs (8 atoms, 128 k-points): from 14 s (bands at 18 k-points) to 33 s (bands at 97 k-points) on 4 vCPUs (AMD EPYC), summing to 78 s.", "r²SCAN single point with band energies (8 atoms, 128 k-points, bands at 571 k-points): 30 s on 16 vCPUs (AMD EPYC).", "Together these used 10 vCPU-hours."]}}